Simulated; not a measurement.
{"formula": "BaSr2F8", "space_group": "Immm", "property": "relaxed structure and formation energy", "method": {"name": "r²SCAN", "program": "dft", "known_error": "On oxides and halides in our tests, it missed measured formation enthalpies by 0.07 eV per atom and volumes by 1% on average. Its competing phases and elements may have used any of our builds. Put on one zero, their energies agreed within 0.13 meV per atom in nine of ten, but about one magnetic run in fifty ended in another state."}, "notes": ["A learned potential took the relaxation's first steps, and DFT finished it. No distortion of lower symmetry was looked for, except any that an order of spins or orbitals brings, so the crystal may be unstable against one.", "The hull is built from a list of measured and predicted phases of these elements, in the same method. Most of those were relaxed by a learned potential and then loosely by DFT, which in a few left the potential's cell as it was.", "The states at the Fermi level are averaged over about 0.1 eV.", "A label such as F1 counts that element's sites, in the structure's order.", "The formation energy is relative to bcc Ba, fcc Sr (ferromagnetic in r²SCAN, unlike the real metal; the moments lower that metal by about 8 meV per Sr atom) and F₂ molecules.", "Our list of phases has no other structure of this formula, so none was compared.", "r²SCAN can give a metal moments that are too large, or that the real one lacks, and can choose the wrong order."], "caution": "Some of these results are doubtful; see the notes after them.", "values": {"formation_energy_eV_per_atom": -3.398, "energy_above_hull_meV_per_atom": 65, "cohesive_energy_eV_per_atom": 4.55, "band_gap_eV": 0.0, "states_at_fermi_level_per_eV_per_atom": 0.63, "unenhanced_sommerfeld_coefficient_mJ_per_K2_per_mol_of_atoms": 1.49, "density_g_per_cm3": 4.75, "volume_Å3_per_atom": 14.76, "magnetic_order": "ferromagnetic", "kind_of_order_is_decided_in_this_method": true, "net_moment_μB_per_formula_unit": 2.0, "dimensions_of_bonding": 3, "is_polar": false, "nearest_neighbours_Å": {"F–F": 1.96, "Sr–F": 2.49, "Ba–F": 2.69}, "neighbours": {"Ba": "12 F (4 at 2.69, 4 at 2.75 and 4 at 2.92 Å) [BaF₁₂ cuboctahedron]", "Sr": "12 F (8 at 2.49 to 2.64 and 4 at 3.00 to 3.11 Å)", "F1": "1 F at 1.96 Å, 2 Sr at 2.64 Å and 2 Ba at 2.92 Å", "F2": "4 F at 2.67 Å, 2 Ba at 2.75 Å and 4 Sr (2 at 3.00 and 2 at 3.11 Å)", "F3": "3 Sr (1 at 2.49 and 2 at 2.52 Å) and 1 Ba at 2.69 Å"}, "shortest_distances_of_other_pairs_Å": {"Ba–Sr": 3.99, "Sr–Sr": 3.99}, "lowest_mixture_of_other_formulas": [{"formula": "SrF2", "space_group": "Fm-3m", "share_of_atoms": 0.545, "formation_energy_eV_per_atom": -4.24, "structure_is_from": "the Materials Project"}, {"formula": "BaF2", "space_group": "Fm-3m", "share_of_atoms": 0.273, "formation_energy_eV_per_atom": -4.183, "structure_is_from": "the Materials Project"}, {"formula": "F2", "space_group": "C2/c", "share_of_atoms": 0.182, "formation_energy_eV_per_atom": -0.048, "structure_is_from": "the Materials Project"}], "energy_above_that_mixture_meV_per_atom": 65}, "structure": {"cell": {"a": 4.137, "b": 6.097, "c": 12.874}, "sites": [["Ba", "2a", 0, 0, 0], ["Sr", "4i", 0, 0, 0.3098], ["F", "4h", 0, 0.1608, 0.5], ["F", "4j", 0.5, 0, 0.141], ["F", "8l", 0, 0.271, 0.165]], "relaxed_in": "r²SCAN", "before_relaxation": {"source": "a calculated one from the Alexandria database", "space_group": "Immm", "cell": {"a": 4.254, "b": 6.164, "c": 13.022}, "sites": [["Ba", "2a", 0, 0, 0], ["Sr", "4i", 0, 0, 0.3131], ["F", "4h", 0, 0.1678, 0.5], ["F", "4j", 0.5, 0, 0.1329], ["F", "8l", 0, 0.2726, 0.1685]]}}, "notes_on_the_results": {"notes": ["Through its 12 F, Ba shares faces with 2 Ba and 10 Sr, and corners with 4 Sr. Through its 12 F, Sr shares faces with 5 Ba and 6 Sr, an edge with 1 Sr, and corners with 2 Ba and 2 Sr.", "A distortion to a lower symmetry strains the crystal by up to 2.2% and shifts atoms by up to 0.06 Å, which is averaged out in the structure that is given. Before that averaging, F2 has 4 F (2 at 2.56 and 2 at 2.77 Å).", "Its Fermi level lies about 0.1 eV below a gap of about 0.8 eV, with 1 hole between them for every 11 atoms. The crystal's carriers and moments are those of holes in its anions' p bands. A functional without exact exchange spreads such holes too far, and so can a hybrid on the same symmetric structure. A real crystal would probably trap them, on single anions or in bonds between two, and not be a magnetic metal."]}, "run_times": {"relaxation_and_ground_state": ["The learned potential PET-MAD, first guess at the structure, which DFT may not use (11 atoms): 9 s on 4 vCPUs (AMD EPYC).", "r²SCAN single point, 9 runs (11 atoms): from 11 s (72 k-points, spin-polarised) to 21 s (160 k-points, spin-polarised, light settings) on 4 vCPUs (AMD EPYC), summing to 2.3 min.", "r²SCAN single point, 29 runs (spin-polarised): from 11 s (22 atoms, 80 k-points, light settings) to 1.9 min (22 atoms, 256 k-points) on 16 vCPUs (AMD EPYC), summing to 14 min.", "r²SCAN relaxation, 7 runs (spin-polarised): from 14 s (11 atoms, 243 k-points, 6 steps) to 3.2 min (22 atoms, 294 k-points, 7 steps) on 16 vCPUs (AMD EPYC), summing to 8.2 min.", "r²SCAN single point (11 atoms, 160 k-points, spin-polarised, light settings): 77 s on 4 vCPUs (AMD EPYC).", "r²SCAN single point with band energies, 2 runs (11 atoms, 588 k-points, spin-polarised): 22 s (bands at 8 k-points) and 40 s (bands at 752 k-points) on 16 vCPUs (AMD EPYC).", "Together these used 6.4 vCPU-hours."]}}